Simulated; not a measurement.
{"material": "amorphous Al₅₀Zr₃₅Ba₁₅ oxide", "family": "optical oxide films and glasses", "design": {"base": "Al", "second": "Zr", "second_percent": 35, "third": "Ba", "third_percent": 15, "fourth": null, "fourth_percent": 0}, "nominal_atomic_percent": {"Al": 19.23, "Ba": 5.77, "O": 61.54, "Zr": 13.46}, "method": "One cell of this glass, which learned potentials quenched from the melt and DFT then relaxed. One cell's values scatter about the glass's. Springs kept the hot anions from pairing. So fast a quench leaves more disorder than a real glass has, and the composition may really crystallise or unmix. VASP then calculated the cells in r²SCAN+rVV10 at one k-point, without spin. A cell counts as relaxed if no force is over 0.15 eV/Å. A learned potential proposes how the ions follow a strain or a field, and directions in which it slides are pinned. That can leave one cell's modulus a fifth too high. The moduli are Voigt's averages, an upper bound. Neighbours are counted within 1.32 times the cation's usual distance to its three nearest anions, and their means are over the cations. The mean bond length averages each kind of bond's median. The formation energy is from the elements' crystals and molecules, whose runs had their own cutoff and k-meshes, with no correction. The electrons' responses are plain r²SCAN's. The spectrum is of independent electrons on a finer mesh, with the empty bands raised by HSE06's shift. Tauc's line is fitted where α is 30,000 to 200,000 per cm, and no gap is given where it ends well below the cells' lowest transitions. The index is at 633 nm, from ε∞ in a finite field, with that spectrum's dispersion.", "check_against_measurements": {"summary": "Against measurements on dense films and bulk glasses of oxides and oxynitrides, this method's mean error, and its root-mean-square error in a change, were: density 1% low and 5% (45 cases); Young's modulus 18% low and 21% (29 cases); index 1% high and 3% (34 cases); dielectric constant κ 3% low and 37% (76 cases); Tauc gap 13% low and 23% (31 cases, and 1 with no value). Over amorphous materials of all sorts, they were 1% high and 2% for 50 bond lengths, and 1% high and 13% for 53 coordination numbers. No formation energy or thermal conductivity was compared.", "properties": {"density": {"bar": "met", "least_change_taken_as_resolved": "12%"}, "Young's modulus": {"bar": "missed, with an error in a change of 21% (23% among films), against a bar of 11% and 64% for predicting no change", "least_change_taken_as_resolved": "26%"}, "refractive index": {"bar": "missed, with an error in a change of 4.1% among films, against a bar of 3.5% and 19% for predicting no change", "least_change_taken_as_resolved": "7%"}, "dielectric constant κ": {"bar": "missed, with an error in a change of 37% (45% among films), against a bar of 15% and 90% for predicting no change", "least_change_taken_as_resolved": "57%"}, "Tauc gap": {"bar": "missed, with an error in a change of 23%, against a bar of 9% and 39% for predicting no change", "least_change_taken_as_resolved": "26%"}, "mean bond length": {"bar": "missed, with an error in a change of 2.7% among films, against a bar of 2% and 22% for predicting no change", "least_change_taken_as_resolved": "4%"}, "mean coordination number": {"bar": "missed, with an error in a change of 13% (15% among films), against a bar of 10% and 69% for predicting no change", "least_change_taken_as_resolved": "17%"}}}, "known_limit": "In the comparison with measurements, five of nine films with much La or Zr had a calculated κ of 1.6 to 1.8 times the measured one, though two of LaLuO₃ had a third too little. So a rise in κ that comes from adding either may not be real.", "atoms_in_the_cell": {"Al": 20, "Ba": 6, "O": 64, "Zr": 14}, "density_g_per_cm3": 4.464, "youngs_modulus_gpa": 108.558, "mean_coordination": 5.65, "mean_bond_length_angstrom": 2.179, "formation_energy_ev_per_atom": -3.412, "bulk_modulus_gpa": 85.225, "shear_modulus_gpa": 42.152, "failures": [], "structure_from_the_learned_potential": {"cubic_cell_side_angstrom": 11.081, "positions_angstrom": {"Al": [[9.334, 3.241, 9.557], [0.985, 7.294, 9.272], [7.627, 5.767, 8.403], [9.911, 10.142, 2.162], [4.78, 2.417, 3.144], [0.587, 3.607, 7.602], [3.785, 10.86, 10.342], [2.75, 1.709, 0.874], [5.213, 2.929, 6.197], [7.441, 10.245, 3.844], [0.568, 10.136, 9.904], [2.901, 6.26, 0.247], [4.982, 4.988, 4.431], [1.084, 3.778, 10.677], [5.002, 0.063, 5.233], [7.536, 0.714, 10.491], [5.99, 0.328, 7.918], [7.403, 1.56, 2.065], [2.428, 4.407, 2.522], [7.647, 9.227, 0.841]], "Ba": [[5.759, 3.585, 10.281], [3.467, 5.625, 7.442], [6.437, 7.426, 5.904], [1.952, 1.04, 4.168], [5.24, 8.097, 9.55], [9.499, 6.452, 0.293]], "O": [[3.437, 10.99, 6.016], [0.532, 10.505, 5.906], [8.506, 5.808, 6.883], [1.998, 4.799, 0.724], [4.051, 5.228, 2.825], [10.67, 0.861, 2.951], [8.854, 2.672, 2.169], [6.514, 5.709, 3.668], [10.267, 2.713, 8.162], [10.151, 10.553, 8.855], [10.432, 3.77, 10.86], [8.32, 7.392, 8.967], [6.063, 9.819, 4.829], [7.557, 0.929, 3.779], [1.615, 5.902, 3.345], [1.164, 2.25, 0.518], [9.218, 8.75, 1.353], [0.438, 4.871, 6.4], [4.25, 3.143, 4.658], [1.496, 11.056, 8.441], [6.823, 9.855, 7.665], [5.861, 4.496, 5.937], [6.784, 9.899, 2.261], [4.204, 2.914, 7.641], [2.89, 0.122, 1.518], [6.797, 7.702, 0.607], [0.096, 10.799, 0.527], [9.491, 8.614, 6.692], [4.865, 9.974, 0.294], [2.335, 9.863, 10.434], [7.663, 10.021, 10.312], [10.614, 6.908, 5.035], [9.362, 0.934, 6.082], [8.7, 0.273, 1.41], [9.39, 3.618, 4.59], [3.435, 1.57, 10.342], [1.856, 8.328, 5.115], [9.128, 9.808, 3.939], [5.917, 5.97, 8.391], [4.354, 11.073, 8.638], [1.145, 3.484, 3.415], [3.93, 8.27, 7.275], [2.551, 6.686, 9.695], [4.907, 7.933, 2.742], [4.11, 6.415, 5.085], [1.73, 3.502, 9.024], [5.799, 1.223, 6.326], [9.717, 5.483, 2.781], [7.335, 5.059, 1.217], [6.823, 1.34, 9.01], [0.962, 8.044, 7.685], [4.706, 0.676, 3.553], [3.457, 2.797, 2.03], [10.983, 5.929, 8.91], [9.011, 1.726, 10.415], [0.264, 8.422, 10.39], [6.446, 1.397, 0.624], [2.925, 9.393, 3.076], [2.461, 7.539, 1.363], [6.375, 2.951, 2.79], [8.093, 4.414, 9.391], [4.603, 5.89, 0.181], [0.295, 9.313, 2.873], [1.336, 2.119, 6.847]], "Zr": [[10.27, 6.612, 7.074], [1.694, 9.423, 1.359], [5.813, 6.371, 1.703], [4.724, 9.968, 2.272], [9.356, 1.665, 4.271], [11.058, 4.979, 4.218], [10.274, 1.704, 0.963], [10.834, 0.71, 7.353], [10.809, 8.914, 4.882], [3.023, 7.345, 3.622], [8.549, 9.283, 8.444], [8.02, 4.466, 2.996], [2.857, 1.618, 8.259], [2.408, 9.308, 6.814]]}}, "structure_relaxed_by_dft": {"cubic_cell_side_angstrom": 11.088, "positions_angstrom": {"Al": [[9.338, 3.24, 9.561], [0.981, 7.312, 9.276], [7.625, 5.762, 8.402], [9.937, 10.168, 2.153], [4.779, 2.417, 3.151], [0.587, 3.59, 7.589], [3.783, 10.858, 10.348], [2.754, 1.713, 0.873], [5.223, 2.929, 6.205], [7.452, 10.248, 3.852], [0.554, 10.152, 9.918], [2.902, 6.263, 0.247], [4.996, 4.98, 4.428], [1.083, 3.777, 10.683], [5.007, 0.063, 5.232], [7.532, 0.719, 10.506], [5.98, 0.329, 7.929], [7.407, 1.569, 2.076], [2.433, 4.4, 2.524], [7.662, 9.237, 0.847]], "Ba": [[5.757, 3.602, 10.277], [3.457, 5.627, 7.446], [6.42, 7.429, 5.91], [1.942, 1.022, 4.162], [5.269, 8.078, 9.555], [9.482, 6.462, 0.282]], "O": [[3.443, 10.99, 6.013], [0.551, 10.494, 5.932], [8.52, 5.822, 6.893], [2.012, 4.792, 0.723], [4.065, 5.214, 2.819], [10.663, 0.859, 2.948], [8.857, 2.681, 2.175], [6.518, 5.728, 3.67], [10.276, 2.705, 8.171], [10.149, 10.551, 8.858], [10.436, 3.77, 10.864], [8.253, 7.403, 8.986], [6.064, 9.827, 4.825], [7.57, 0.921, 3.784], [1.63, 5.898, 3.34], [1.166, 2.25, 0.516], [9.238, 8.769, 1.355], [0.436, 4.864, 6.401], [4.246, 3.145, 4.667], [1.478, 0.017, 8.488], [6.822, 9.869, 7.669], [5.894, 4.484, 5.919], [6.795, 9.903, 2.265], [4.206, 2.921, 7.645], [2.909, 0.125, 1.511], [6.823, 7.706, 0.62], [0.088, 10.814, 0.539], [9.505, 8.609, 6.708], [4.864, 9.96, 0.287], [2.325, 9.873, 10.446], [7.665, 10.032, 10.325], [10.646, 6.92, 5.033], [9.383, 0.922, 6.07], [8.699, 0.285, 1.403], [9.396, 3.637, 4.591], [3.447, 1.569, 10.352], [1.883, 8.334, 5.109], [9.134, 9.8, 3.94], [5.908, 5.932, 8.392], [4.341, 11.074, 8.639], [1.136, 3.481, 3.412], [3.959, 8.263, 7.265], [2.539, 6.692, 9.704], [4.919, 7.941, 2.754], [4.115, 6.4, 5.085], [1.719, 3.495, 9.025], [5.799, 1.219, 6.332], [9.717, 5.504, 2.78], [7.327, 5.05, 1.219], [6.801, 1.342, 9.031], [0.986, 8.043, 7.681], [4.71, 0.677, 3.556], [3.448, 2.794, 2.046], [10.972, 5.955, 8.918], [9.004, 1.732, 10.421], [0.251, 8.435, 10.389], [6.442, 1.401, 0.639], [2.936, 9.398, 3.066], [2.471, 7.539, 1.367], [6.38, 2.953, 2.822], [8.102, 4.417, 9.394], [4.608, 5.917, 0.18], [0.313, 9.348, 2.882], [1.339, 2.112, 6.839]], "Zr": [[10.292, 6.612, 7.071], [1.704, 9.428, 1.36], [5.819, 6.382, 1.71], [4.731, 9.983, 2.266], [9.362, 1.683, 4.272], [11.063, 4.991, 4.208], [10.276, 1.712, 0.961], [10.841, 0.704, 7.362], [10.812, 8.93, 4.882], [3.034, 7.347, 3.625], [8.541, 9.283, 8.451], [8.02, 4.475, 3.001], [2.855, 1.627, 8.273], [2.428, 9.303, 6.803]]}}, "run_times": ["melt and quench on the learned potential PET-MAD-S 1.6 (with VASP's single points, to correct its pressure), 6 runs (104 atoms): 6,715 to 6,914 s each on 4 vCPUs (AMD EPYC).", "r²SCAN+rVV10 relaxation in VASP, 6 runs (104 atoms): 460 to 1,580 s each on 16 vCPUs (AMD EPYC).", "r²SCAN response to a field in VASP, 4 runs (104 atoms): 1,647 to 6,698 s each on 16 vCPUs (AMD EPYC).", "r²SCAN+rVV10 force constants in VASP, 4 runs (104 atoms): 618 to 877 s each on 16 vCPUs (AMD EPYC).", "r²SCAN+rVV10 elastic constants in VASP, 6 runs (104 atoms): 766 to 1,425 s each on 16 vCPUs (AMD EPYC, Intel Xeon).", "HSE06 levels in VASP, 4 runs (104 atoms): 321 to 384 s each on 16 vCPUs (AMD EPYC).", "r²SCAN optical spectrum in VASP, 4 runs (104 atoms): 806 to 1,556 s each on 16 vCPUs (AMD EPYC, Intel Xeon)."]}